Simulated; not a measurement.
{"formula": "C10H18N8S2", "space_group": "C2/c", "property": "orbital make-up of the electronic states", "method": {"name": "r²SCAN+rVV10, with Löwdin's projections of the states", "program": "our DFT code", "known_error": "In our tests on 61 crystals, our DFT code and VASP agreed within 0.05 eV on a centre and 1 point on a share nine times in ten, but another choice of orbitals often changes a share by 10 to 60% of itself, and typically moves a centre by 0.1 eV, or by 0.3 for an early metal's d and 0.7 for a metal's p."}, "notes": ["Our DFT code projects the states on free atoms' orbitals, made orthogonal by Löwdin's method, and our own script averages over energy, so counts and shares are approximate.", "A shell's centre is the mean energy of the middle 80% of its filled states, over all its element's atoms, and its marks are the means around their 10% and 90% points. Its count includes its share of the bonds, so a formally empty shell has one too.", "Energies are from the valence-band top, and states are counted down to −12 eV. A shell may have gaps between its marks, so its centre is a mean and needn't be a level. Weight in a distant band can pull a mark far out, and the centre too.", "The shares of the highest filled and the lowest empty state are means over any states that are degenerate with them. Those within 0.3 eV can differ, since a flatter band nearby can outweigh that state.", "The rest of the states lies in shells that aren't named, such as most elements' outer s, or in no orbital, as between the atoms.", "The remaining notes are on the crystal's structure and ground state.", "In a crystal of molecules, the gap in r²SCAN+rVV10 was typically 35 to 45% narrower than by G₀W₀ in our tests."], "caution": "Some of these results are doubtful; see the notes after them.", "structure": {"cell": {"a": 17.876, "b": 9.517, "c": 9.305, "beta": 116.19}, "sites": [["C", "8f", -0.0013, 0.1235, 0.167], ["C", "8f", 0.0439, 0.2446, 0.5962], ["C", "8f", 0.0455, 0.2509, 0.4346], ["C", "8f", 0.1944, 0.3491, 0.7994], ["C", "8f", 0.2482, 0.4658, 0.5148], ["H", "8f", 0.0203, 0.2453, 0.9185], ["H", "8f", 0.0151, 0.348, 0.3747], ["H", "8f", 0.0329, 0.028, 0.3966], ["H", "8f", 0.0623, 0.1196, 0.1782], ["H", "8f", 0.0754, 0.1517, 0.665], ["H", "8f", 0.11, 0.2546, 0.4511], ["H", "8f", 0.1943, 0.0399, 0.3749], ["H", "8f", 0.1959, 0.486, 0.5423], ["H", "8f", 0.2387, 0.3688, 0.4467], ["N", "8f", 0.1715, 0.1442, 0.048], ["N", "8f", 0.1882, 0.2464, 0.1486], ["N", "8f", 0.2291, 0.2454, 0.7538], ["N", "8f", 0.2448, 0.0825, 0.078], ["S", "8f", 0.0909, 0.3965, 0.7228]], "relaxed_in": "r²SCAN+rVV10", "starting_structure": "a measured one from the Crystallography Open Database"}, "values": {"filled_shells": {"C 2p": {"electrons_per_atom": 2.9, "centre_eV": -4.78, "lower_mark_eV": -8.8, "upper_mark_eV": -2.0}, "H 1s": {"electrons_per_atom": 0.7, "centre_eV": -4.91, "lower_mark_eV": -9.4, "upper_mark_eV": -2.0}, "N 2p": {"electrons_per_atom": 3.1, "centre_eV": -4.34, "lower_mark_eV": -10.1, "upper_mark_eV": -1.3}, "S 3p": {"electrons_per_atom": 3.9, "centre_eV": -2.71, "lower_mark_eV": -6.7, "upper_mark_eV": -0.1}}, "shares_within_0.3_eV_of_the_valence_band_top_percent": {"S 3p": 62, "N 2p": 26, "C 2p": 7, "H 1s": 3, "the rest": 2}, "shares_within_0.3_eV_of_the_conduction_band_bottom_percent": {"N 2p": 79, "C 2p": 9, "H 1s": 3, "S 3p": 2, "the rest": 6}, "shares_of_the_highest_filled_state_percent": {"S 3p": 67, "N 2p": 24, "C 2p": 5, "H 1s": 3, "the rest": 1}, "shares_of_the_lowest_empty_state_percent": {"N 2p": 67, "C 2p": 15, "H 1s": 5, "S 3p": 4, "the rest": 9}}, "ground_state": {"method": "r²SCAN+rVV10", "program": "our DFT code", "energy_above_hull_meV_per_atom": 247, "magnetic_order": "none"}, "notes_on_the_results": {"notes": ["What a shell has below the lowest energy that is counted, as in the 2s bands of N, O and F, is left out, so its count can be short. That limit may run through a band here, so the marks and centres of N 2p may depend on it.", "The remaining notes are on the crystal's structure and ground state.", "Its volume ends 8% smaller than in the measured structure from which it began. The calculation leaves out thermal and zero-point expansion."]}, "run_times": {"this_property": ["Our DFT code, r²SCAN+rVV10 single point with density of states (76 atoms, 3×3×3 k-mesh, 7×7×7 k-mesh for the density of states): 2.1 min on 16 vCPUs (AMD EPYC)."]}}